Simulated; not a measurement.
{"material": "amorphous Ge₂₉S₆₄Te₇", "nominal_atomic_percent": {"Ge": 29.0, "S": 64.0, "Te": 7.0}, "how_its_cells_were_made": "A learned potential (a NEP) cooled 6 melts of about 100 atoms (starting temperature 1200 K) at 0.7 K/ps, under 0.3 GPa, and another, PET-MAD, annealed them. VASP, in r²SCAN+rVV10 without spin, then relaxed each glass's atoms and volume at 0 K. The melts were cooled under a load, which was chosen to bring six trial glasses near their measured densities. So fast a quench leaves more disorder than a real glass has, and the composition may really crystallise or unmix.", "cell": "Number 3 of 6. One cell's values scatter about the glass's.", "atoms_in_the_cell": {"Ge": 29, "S": 64, "Te": 7}, "structure": {"method": "A learned potential's quench, last relaxed in r²SCAN+rVV10 by our DFT code.", "cubic_cell_side_angstrom": 14.459, "positions_angstrom": {"Ge": [[7.28, 0.8, 13.13], [5.68, 12.8, 13.32], [1.04, 12.77, 9.61], [3.03, 4.95, 8.14], [12.88, 11.58, 7.7], [7.97, 9.56, 3.75], [7.33, 3.75, 6.16], [13.26, 1.47, 5.87], [13.47, 13.16, 12.4], [14.0, 6.66, 0.68], [10.4, 1.98, 5.14], [10.58, 0.58, 12.22], [3.87, 5.34, 11.28], [3.66, 13.78, 8.63], [4.8, 6.01, 5.42], [5.82, 7.06, 2.06], [2.22, 5.7, 14.2], [0.64, 13.64, 0.79], [7.17, 0.91, 4.26], [5.8, 10.5, 1.25], [5.96, 0.81, 7.51], [13.94, 6.29, 4.16], [1.22, 0.29, 3.41], [11.22, 8.91, 8.22], [9.12, 8.4, 10.9], [10.64, 10.54, 5.39], [7.17, 9.99, 12.35], [5.54, 4.24, 14.08], [0.09, 4.66, 6.45]], "S": [[7.02, 7.93, 11.51], [1.06, 4.74, 4.41], [14.31, 2.7, 7.42], [13.21, 8.5, 9.17], [3.0, 1.67, 3.7], [1.73, 12.76, 2.54], [9.37, 7.83, 8.77], [14.3, 1.0, 1.82], [4.38, 1.22, 2.25], [0.14, 5.04, 13.69], [7.49, 14.34, 6.2], [3.42, 3.92, 0.35], [3.26, 6.95, 12.68], [12.35, 11.95, 5.53], [10.06, 10.23, 3.26], [6.3, 2.94, 4.36], [12.67, 5.7, 5.92], [11.42, 13.1, 11.5], [9.15, 10.54, 11.49], [0.28, 11.61, 11.33], [2.9, 3.05, 9.32], [4.46, 8.76, 1.53], [13.48, 12.3, 0.02], [6.89, 5.95, 6.22], [2.12, 3.96, 10.99], [9.54, 3.89, 5.9], [5.12, 0.37, 12.62], [5.69, 4.19, 11.85], [9.28, 0.92, 3.52], [8.7, 11.13, 6.38], [7.86, 7.54, 2.83], [4.59, 5.61, 3.21], [11.33, 0.74, 6.76], [5.69, 14.26, 2.96], [11.29, 8.53, 6.04], [4.41, 12.07, 0.53], [5.49, 11.25, 11.7], [6.49, 6.2, 0.13], [2.23, 0.11, 10.15], [10.71, 7.13, 11.79], [1.94, 14.31, 13.6], [0.32, 14.36, 5.41], [7.76, 13.25, 14.01], [12.33, 2.55, 4.15], [12.64, 6.03, 2.34], [3.93, 7.95, 6.12], [8.58, 1.0, 11.31], [13.73, 13.5, 8.43], [14.25, 9.76, 7.91], [2.63, 11.8, 8.36], [6.53, 11.17, 3.22], [3.8, 4.18, 6.22], [4.32, 6.32, 9.33], [7.63, 10.03, 0.08], [6.67, 2.84, 8.11], [11.94, 2.16, 11.38], [7.76, 9.35, 5.95], [1.07, 5.97, 7.95], [13.04, 8.47, 14.23], [1.61, 7.13, 1.37], [11.04, 11.07, 8.79], [3.84, 0.62, 6.81], [5.81, 13.89, 9.25], [0.19, 8.38, 4.68]], "Te": [[10.43, 0.62, 0.36], [2.53, 8.65, 4.27], [0.04, 1.07, 12.58], [10.78, 7.68, 14.14], [11.03, 4.0, 12.7], [11.7, 3.04, 0.68], [7.44, 2.66, 0.44]]}}, "density": {"method": "The volume that VASP's r²SCAN+rVV10 gave after the learned potential's quench.", "known_error": "It was about 4% under the measured density in 32 chalcogenide glasses and films.", "g_per_cm3": 2.77}, "thermal_conductivity": {"method": "Calculated by the harmonic theory of Allen and Feldman, in r²SCAN+rVV10 without spin, by our plane-wave PAW DFT code. That relaxed the cell's atoms again at its volume, to 0.003 eV/Å, and found its force constants by perturbation theory, at 300 eV and Γ. They were interpolated to 4×4×4 wavevectors, with the long-ranged forces of the Born charges. A mode's diffusivity sums its couplings to the others by the heat flux, and we gave that sum's delta function a Gaussian's standard deviation of 0.6 meV, which is four spacings of the lower half of the modes. The modes have Bose–Einstein statistics, and the structure is frozen at every temperature. Anharmonicity, the long free paths of sound waves, any electrons' heat and a film's interfaces are left out.", "known_error": "It usually reads low, and it failed its check on changes. For about 35 chalcogenide glasses and films at room temperature, it gave a median of about 0.75 of the measured value, and 0.6 to 1.15 for eight in ten. Most bulk selenides read about 0.7, as did Ge₂Sb₂Te₅, the best-measured film, while one laboratory's films and two Te-rich glasses mostly read high. It followed the changes among bulk Ge–Ga–Se glasses, but among like tellurides it did worse than assuming none. Other temperatures are unchecked, and many such glasses soften or crystallise below 600 K.", "at_300_k_w_per_m_k": 0.176, "along_x_y_and_z_at_300_k_w_per_m_k": [0.204, 0.128, 0.196], "by_temperature_w_per_m_k": {"100 K": 0.139, "150 K": 0.156, "200 K": 0.166, "250 K": 0.172, "300 K": 0.176, "400 K": 0.18, "500 K": 0.182, "600 K": 0.183}}, "dielectric_response": {"method": "Perturbation theory in r²SCAN+rVV10 by our DFT code, on one shifted k-point, with the ions' part from the harmonic modes at Γ. One soft mode can dominate that part in a cell.", "known_error": "These weren't checked against measurements, and defect levels in a quenched cell's gap can inflate them. In 99 chalcogenide cells the electronic constant was a median 6% above that of a method in VASP, and the static one 9%.", "electronic_dielectric_constant": 4.45, "static_dielectric_constant": 5.92, "mean_born_charges_e": {"Ge": 2.44, "S": -1.15, "Te": 0.39}}, "run_times": ["r²SCAN+rVV10 relaxation, perturbation theory with a field and Allen–Feldman sums in our DFT code (100 atoms): 601 s on 16 vCPUs (AMD EPYC)."]}